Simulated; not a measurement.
{"formula": "Hf4ZnGeC2", "space_group": "P-6m2", "property": "orbital make-up of the electronic states", "method": {"name": "r²SCAN, with Löwdin's projections of the states", "program": "our DFT code", "known_error": "In our tests on 61 crystals, our DFT code and VASP agreed within 0.05 eV on a centre and 1 point on a share nine times in ten, but another choice of orbitals often changes a share by 10 to 60% of itself, and typically moves a centre by 0.1 eV, or by 0.3 for an early metal's d and 0.7 for a metal's p."}, "notes": ["Our DFT code projects the states on free atoms' orbitals, made orthogonal by Löwdin's method, and our own script averages over energy, so counts and shares are approximate.", "A shell's centre is the mean energy of the middle 80% of its filled states, over all its element's atoms, and its marks are the means around their 10% and 90% points. Its count includes its share of the bonds, so a formally empty shell has one too.", "In our tests against measurement (in arXiv:1505.05245 and arXiv:2007.11150), r²SCAN put the d states of Zn and Cd 1.6 to 3.2 eV too high.", "Energies are from the Fermi level, and states are counted down to −17 eV. A shell may have gaps between its marks, so its centre is a mean and needn't be a level. Weight in a distant band can pull a mark far out, and the centre too.", "Densities of states are of both spins, and are converged to about 5%, except beside narrow peaks and in dips. Those at the Fermi level are averaged over about 0.1 eV, so beside a steep edge they take in its tail.", "The rest of the states lies in shells that aren't named, such as most elements' outer s, or in no orbital, as between the atoms. Most metals' empty p shells aren't projected on, so their neighbours' counts and shares take in part of that weight.", "These states are calculated without spin–orbit coupling, which would split Hf 5d."], "values": {"filled_shells": {"Hf 5d": {"electrons_per_atom": 3.0, "centre_eV": -2.9, "lower_mark_eV": null, "upper_mark_eV": -0.5}, "Zn 3d": {"electrons_per_atom": 9.9, "centre_eV": -6.86, "lower_mark_eV": -7.0, "upper_mark_eV": -6.7}, "Ge 4s": {"electrons_per_atom": 1.4, "centre_eV": -8.79, "lower_mark_eV": -10.6, "upper_mark_eV": -5.0}, "Ge 4p": {"electrons_per_atom": 2.8, "centre_eV": -3.02, "lower_mark_eV": -6.5, "upper_mark_eV": -1.3}, "C 2p": {"electrons_per_atom": 3.3, "centre_eV": -3.61, "lower_mark_eV": -5.3, "upper_mark_eV": -2.4}}, "states_at_the_fermi_level_per_eV_per_atom": 0.37, "mean_states_per_eV_per_atom_in_ranges_from_the_fermi_level": {"−1.5 to 0 eV": 0.46, "−0.3 to 0 eV": 0.41, "0 to 0.3 eV": 0.35, "0 to 1.5 eV": 0.38}, "shares_at_the_fermi_level_percent": {"Hf 5d": 78, "C 2p": 5, "Ge 4p": 4, "Zn 3d": 1, "the rest": 13}, "states_at_the_fermi_level_per_eV_per_atom_of_its_element": {"Hf 5d": 0.58, "Zn 3d": 0.017, "Ge 4s": 0.008, "Ge 4p": 0.12, "C 2p": 0.069}}, "structure": {"cell": {"a": 3.28, "c": 13.793}, "sites": [["Hf", "2g", 0, 0, 0.3454], ["Hf", "2h", "1/3", "2/3", 0.1638], ["Zn", "1a", 0, 0, 0], ["Ge", "1d", "1/3", "2/3", 0.5], ["C", "2i", "2/3", "1/3", 0.2547]], "relaxed_in": "r²SCAN", "starting_structure": "a calculated one from the Open Quantum Materials Database"}, "ground_state": {"method": "r²SCAN", "program": "our DFT code", "energy_above_hull_meV_per_atom": 90, "magnetic_order": "none"}, "notes_on_the_results": {"notes": ["Part of Hf 5d lies far down, among the s bands, which pull its lower mark down to −8.3 eV, so that isn't given as a value.", "Within 1.5 eV of the Fermi level the density of states, per eV and atom and averaged over about 0.1 eV, is highest (0.73) at −0.95 eV. It stays above half of that from −1.23 to −0.12 eV. Within 1.5 eV of the Fermi level it is lowest (0.24) at +0.90 eV."]}, "run_times": {"this_property": ["Our DFT code, r²SCAN single point with density of states (8 atoms, 432 k-points, 2,645-point k-mesh for the density of states): 82 s on 4 vCPUs (AMD EPYC)."]}}